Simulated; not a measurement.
{"formula": "K2Cu2PaTe4", "space_group": "C2/m", "property": "orbital make-up of the electronic states", "method": {"name": "r²SCAN+rVV10, with Löwdin's projections of the states", "program": "our DFT code", "known_error": "In our tests on 61 crystals, our DFT code and VASP agreed within 0.05 eV on a centre and 1 point on a share nine times in ten, but another choice of orbitals often changes a share by 10 to 60% of itself, and typically moves a centre by 0.1 eV, or by 0.3 for an early metal's d and 0.7 for a metal's p."}, "notes": ["Our DFT code projects the states on free atoms' orbitals, made orthogonal by Löwdin's method, and our own script averages over energy, so counts and shares are approximate.", "A shell's centre is the mean energy of the middle 80% of its filled states, over all its element's atoms, and its marks are the means around their 10% and 90% points. Its count includes its share of the bonds, so a formally empty shell has one too.", "Energies are from the valence-band top, and states are counted down to −12 eV, or −17 for K 3p, Pa 6d, Te 5s and Te 5p. A shell may have gaps between its marks, so its centre is a mean and needn't be a level. Weight in a distant band can pull a mark far out, and the centre too.", "In reality the 5f states of Pa are much changed by spin–orbit coupling and by correlation, which are left out, so their figures are only a rough guide.", "The shares of the highest filled and the lowest empty state are means over any states that are degenerate with them. Those within 0.3 eV can differ, since a flatter band nearby can outweigh that state.", "The rest of the states lies in shells that aren't named, such as most elements' outer s, or in no orbital, as between the atoms. Most metals' empty p shells aren't projected on, so their neighbours' counts and shares take in part of that weight.", "The d shell of Pa is wide enough to take in part of the neighbours' states, so its weight in the filled states can be too high.", "These states are calculated without spin–orbit coupling, which would split Te 5p.", "The remaining notes are on the crystal's structure and ground state.", "Few compounds of Pa have been made, so a missing competing phase is likelier than usual.", "A partly filled 5f shell has several states in r²SCAN, and a calculation can end in one that is up to 0.1 eV per atom above the lowest, with another gap and another ranking of the magnetic orders.", "With moments on an open 5f shell, the gap in r²SCAN+rVV10 was typically one to two thirds of HSE06's in our tests, both without spin–orbit coupling, which may narrow them.", "With spin–orbit coupling a gap in r²SCAN+rVV10 is usually too narrow, so it needn't be nearer the real one than the gap without.", "r²SCAN+rVV10 can choose the wrong magnetic order, or give one to a crystal that really has none."], "caution": "The crystal's structure or ground state is in some doubt; see the notes after the results.", "structure": {"cell": {"a": 15.817, "b": 4.349, "c": 8.34, "beta": 109.79}, "sites": [["K", "4i", 0.1363, 0, 0.5616], ["Cu", "4i", 0.318, 0, 0.0071], ["Pa", "2a", 0, 0, 0], ["Te", "4i", 0.204, 0, 0.1845], ["Te", "4i", 0.4779, 0, 0.2455]], "relaxed_in": "r²SCAN+rVV10", "starting_structure": "a calculated one from the Alexandria database"}, "values": {"filled_shells": {"K 3p": {"electrons_per_atom": 6.0, "centre_eV": -14.87, "lower_mark_eV": -15.0, "upper_mark_eV": -14.8}, "Cu 3d": {"electrons_per_atom": 9.8, "centre_eV": -2.42, "lower_mark_eV": -3.5, "upper_mark_eV": -1.3}, "Pa 6d": {"electrons_per_atom": 2.6, "centre_eV": null, "lower_mark_eV": null, "upper_mark_eV": -1.5}, "Pa 5f": {"electrons_per_atom": 1.9, "centre_eV": -0.71, "lower_mark_eV": -3.0, "upper_mark_eV": 0.0}, "Te 5s": {"electrons_per_atom": 1.7, "centre_eV": -11.34, "lower_mark_eV": -11.8, "upper_mark_eV": -9.4}, "Te 5p": {"electrons_per_atom": 4.7, "centre_eV": -2.95, "lower_mark_eV": -4.6, "upper_mark_eV": -1.1}}, "shares_within_0.3_eV_of_the_valence_band_top_percent": {"Pa 5f": 89, "Te 5p": 6, "Cu 3d": 4, "the rest": 1}, "shares_within_0.3_eV_of_the_conduction_band_bottom_percent": {"Pa 5f": 53, "Pa 6d": 34, "Te 5p": 6, "Cu 3d": 1, "Te 5s": 1, "the rest": 5}, "shares_of_the_highest_filled_state_percent": {"Pa 5f": 96, "Te 5p": 2, "Cu 3d": 2}, "shares_of_the_lowest_empty_state_percent": {"Pa 6d": 79, "Te 5p": 9, "Cu 3d": 1, "the rest": 10}}, "ground_state": {"method": "r²SCAN+rVV10", "program": "our DFT code", "energy_above_hull_meV_per_atom": 3, "magnetic_order": "antiferromagnetic"}, "notes_on_the_results": {"notes": ["Part of Pa 6d lies far down, among the s bands, which pull its lower mark down to −11.1 eV, and can pull its centre too, which comes out at −3.98 eV, so neither is given as a value.", "The highest energy at which K 3p holds most of the states is −14.80 eV, and the next band begins 2.50 eV above that.", "The remaining notes are on the crystal's structure and ground state.", "The ground state's moments on protactinium are the spins alone, without the orbital moments that spin–orbit coupling brings. The real moments on protactinium, and their order, may be quite different, or they may vanish.", "In its magnetic order, a distortion shifts atoms by up to 0.02 Å, which is averaged out in the structure that is given.", "The ground state's band edges weren't searched for again with spin–orbit coupling, so its gap with that may be too wide."]}, "run_times": {"this_property": ["Our DFT code, r²SCAN+rVV10 single point with density of states (18 atoms, 4×4×4 k-mesh, 448-point k-mesh for the density of states, spin-polarised): 16 min on 16 vCPUs (Intel Xeon)."]}}